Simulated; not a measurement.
{"formula": "CsCdSbS3", "space_group": "P2_1/m", "property": "Bader charges", "method": {"name": "r²SCAN+rVV10, with Bader's analysis of the density", "program": "our DFT code", "known_error": "In our tests on over 100 crystals, our DFT code's and VASP's mean charges of an element differed by 0.01 e in the median, and by about 0.3 e at most, in perchlorates, where our DFT code's match a calculation with all the electrons."}, "notes": ["Sites are numbered by element in the order of the structure's list, and are given only where an element's atoms differ by 0.05 e or more.", "A Bader charge is not an oxidation state: in a salt it's usually smaller, and in an alloy it also counts how the atoms share the space.", "Our own script averages the atoms' charges, and gives any maximum of the density on a bond between two like atoms of a non-metal or metalloid to those atoms.", "The values leave out spin–orbit coupling.", "The remaining notes are on the crystal's structure and ground state.", "The gap in r²SCAN+rVV10 is typically 20 to 30% too narrow, by our tests."], "values": {"mean_charges_e": {"Cs": 0.82, "Cd": 0.85, "Sb": 1.28, "S": -0.98}, "charges_of_unlike_sites_e": {"S1": -0.98, "S2": -0.95, "S3": -1.02}, "mean_basin_volumes_Å3": {"Cs": 37.1, "Cd": 19.4, "Sb": 22.5, "S": 31.7}}, "structure": {"cell": {"a": 9.316, "b": 4.107, "c": 10.184, "beta": 106.28}, "sites": [["Cs", "2e", 0.1873, 0.25, 0.2294], ["Cd", "2e", 0.1023, 0.25, 0.6121], ["Sb", "2e", 0.6539, 0.25, 0.1271], ["S", "2e", 0.1522, 0.25, 0.8717], ["S", "2e", 0.5618, 0.25, 0.8783], ["S", "2e", 0.8115, 0.25, 0.4901]], "relaxed_in": "r²SCAN+rVV10", "starting_structure": "a calculated one from the Alexandria database"}, "ground_state": {"method": "r²SCAN+rVV10", "program": "our DFT code", "energy_above_hull_meV_per_atom": 59, "magnetic_order": "none"}, "notes_on_the_results": {"notes": ["The basins leave out 7% of the cell, where the density is under 0.001 electrons per bohr³."]}, "run_times": {"this_property": ["Our DFT code, r²SCAN+rVV10 single point with Bader charges (12 atoms, 100 k-points): 18 s on 16 vCPUs (Intel Xeon)."]}}